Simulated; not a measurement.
{"formula": "V2O2(AsO4)", "space_group": "P2_12_12_1", "property": "relaxed structure and formation energy", "method": {"name": "r²SCAN+U (U = 1 eV on V)", "program": "dft", "known_error": "On oxides and halides with a U in our tests, it missed measured formation enthalpies by 0.03 eV per atom and volumes by 1% on average. Its competing phases and elements may have used any of our builds. Put on one zero, their energies agreed within 0.13 meV per atom in nine of ten, but about one magnetic run in fifty ended in another state."}, "notes": ["A learned potential took the relaxation's first steps, and DFT finished it. No distortion of lower symmetry was looked for, except any that an order of spins or orbitals brings, so the crystal may be unstable against one.", "The hull is built from a list of measured and predicted phases of these elements, in the same method. Most of those were relaxed by a learned potential and then loosely by DFT, which in a few left the potential's cell as it was.", "The energies of the metals with a U, and of O₂, F₂ and Cl₂, each have a shift that is fitted to measured formation enthalpies.", "A label such as V1 counts that element's sites, in the structure's order.", "The formation energy is relative to V's fitted energy, black As (not its usual form) and O₂'s fitted energy.", "In our tests on oxides, the gap in r²SCAN with a U missed measured ones by 0.5 eV on average, and was about as often too wide as too narrow.", "r²SCAN+U can choose the wrong magnetic order, or give one to a crystal that really has none."], "caution": "Some of these results are doubtful; see the notes after them.", "structure": {"cell": {"a": 4.758, "b": 8.849, "c": 9.468}, "sites": [["V", "4a", 0.1021, 0.1668, 0.3929], ["V", "4a", 0.1156, 0.5079, 0.4044], ["As", "4a", 0.1118, 0.1593, 0.8085], ["O", "4a", 0.0828, 0.1557, 0.9838], ["O", "4a", 0.0868, 0.8376, 0.0177], ["O", "4a", 0.1052, 0.5147, 0.0064], ["O", "4a", 0.2071, 0.6626, 0.7727], ["O", "4a", 0.214, 0.6779, 0.2646], ["O", "4a", 0.2158, 0.9989, 0.2519]], "relaxed_in": "r²SCAN+U (U = 1 eV on V)", "before_relaxation": {"source": "a calculated one from the Materials Project", "space_group": "P2_12_12_1", "cell": {"a": 4.76, "b": 8.808, "c": 9.465}, "sites": [["V", "4a", 0.0948, 0.1643, 0.3953], ["V", "4a", 0.1076, 0.5066, 0.4007], ["As", "4a", 0.107, 0.1608, 0.8091], ["O", "4a", 0.0848, 0.1569, 0.9854], ["O", "4a", 0.0931, 0.8357, 0.0168], ["O", "4a", 0.1087, 0.5215, 0.0081], ["O", "4a", 0.2144, 0.6651, 0.7715], ["O", "4a", 0.2165, 0.676, 0.2633], ["O", "4a", 0.2205, 0.9996, 0.2518]]}}, "values": {"formation_energy_eV_per_atom": -2.12, "energy_above_hull_meV_per_atom": 0, "band_gap_eV": 0.88, "gap_is_direct": false, "least_direct_gap_eV": 0.91, "density_g_per_cm3": 4.55, "volume_Å3_per_atom": 11.07, "magnetic_order": "ferromagnetic", "kind_of_order_is_decided_in_this_method": false, "net_moment_μB_per_formula_unit": 3.0, "dimensions_of_bonding": 3, "is_polar": false, "nearest_neighbours_Å": {"V–O": 1.65, "As–O": 1.67}, "neighbours": {"V1": "6 O at 1.89 to 2.12 Å [VO₆ octahedron, uneven bonds, angles 76 to 101°]", "V2": "6 O (1 at 1.65 and 5 at 1.93 to 2.16 Å) [VO₆ octahedron, uneven bonds, angles 76 to 106°]", "As": "4 O (1 at 1.67, 1 at 1.70 and 2 at 1.71 Å) [AsO₄ tetrahedron]", "O1": "1 As at 1.67 Å and 1 V at 1.93 Å (As–O–V 127°)", "O2": "3 V (1 at 1.89, 1 at 1.93 and 1 at 1.95 Å)", "O3": "2 V at 1.65 and 1.92 Å (142° apart)", "O4, O5 and O6": "1 As at 1.70 to 1.71 Å and 2 V at 2.06 to 2.16 Å"}, "shortest_distances_of_other_pairs_Å": {"V–V": 3.02}, "lowest_mixture_of_other_formulas": [{"formula": "V4O5(AsO4)2", "space_group": "P1", "share_of_atoms": 0.528, "formation_energy_eV_per_atom": -2.073, "structure_is_from": "the Materials Project"}, {"formula": "V3As2O9", "space_group": "Cm", "share_of_atoms": 0.389, "formation_energy_eV_per_atom": -2.084, "structure_is_from": "the Materials Project"}, {"formula": "VO2", "space_group": "P2_1/c", "share_of_atoms": 0.083, "formation_energy_eV_per_atom": -2.465, "structure_is_from": "our own calculations"}], "energy_above_that_mixture_meV_per_atom": -10}, "notes_on_the_results": {"notes": ["Through its 6 O, V1 shares edges with 2 V, and corners with 4 V (V–O–V 128 to 142°) and 3 As. Through its 6 O, V2 shares edges with 2 V, and corners with 2 V (V–O–V 130 to 142°) and 4 As. Through its 4 O, As shares corners with 7 V.", "Another structure of this formula, one built by analogy with a form of Cr₂AsO₆, in space group Pc, is level with the crystal, and its volume is about 12% smaller.", "The relaxed crystal is itself among the listed phases, one from the Materials Project, and the Materials Project or the COD lists a sample in its space group.", "The magnetic order is undecided, since the lowest states are too close to rank with confidence.", "Occupations of the d shells' natural orbitals, out of 1 for each spin, with U = 1 eV on V: V1, majority 0.94, 0.92, 0.27, 0.23, 0.19 and minority 0.21 × 2, 0.10, 0.08, 0.07; V2, majority 0.98, 0.39, 0.35, 0.29, 0.25 and minority 0.29, 0.23, 0.18, 0.17, 0.08.", "The electrons with a U may settle in several states, and this is the lowest that a search found in this cell.", "The band gap is indirect, from a point near k = (0.25, 0, 0) to Γ. Both edges of the gap belong to the majority spin. The least direct gap within one spin lies at Γ. Here k is in the reciprocal axes of the conventional cell."]}, "run_times": {"relaxation_and_ground_state": ["The learned potential PET-OMat, first guess at the structure, which DFT may not use (36 atoms): 11 s on 4 vCPUs (AMD EPYC).", "r²SCAN+U single point, 7 runs (36 atoms): from 25 s (16 k-points, spin-polarised, light settings) to 5.9 min (128 k-points, spin-polarised) on 4 vCPUs, summing to 15 min.", "r²SCAN+U single point, 56 runs (spin-polarised): from 29 s (36 atoms, 54 k-points, light settings) to 2.1 min (72 atoms, 48 k-points) on 16 vCPUs, summing to 47 min.", "r²SCAN+U search for the lowest filling of the orbitals, 2 runs (36 atoms, 12 k-points, spin-polarised, light settings): 44 s to 4.0 min each on 4 vCPUs.", "r²SCAN+U relaxation (36 atoms, 54 k-points, spin-polarised, 8 steps): 6.3 min on 4 vCPUs (Intel Xeon Platinum 8488C).", "r²SCAN+U relaxation, 6 runs (spin-polarised, 7 steps): from 57 s (36 atoms, 24 k-points) to 2.6 min (72 atoms, 3×3×3 k-mesh) on 16 vCPUs (AMD EPYC), summing to 11 min.", "r²SCAN+U single point with band energies (36 atoms, 96 k-points, bands at 94 k-points, spin-polarised): 88 s on 16 vCPUs (AMD EPYC).", "r²SCAN+U single point with band energies, 2 runs (36 atoms, 96 k-points, spin-polarised): 5 s (bands at 17 k-points) and 5 s (bands at 22 k-points) on one H100 GPU.", "Together these used 18 vCPU-hours and 10 s of an H100."]}}